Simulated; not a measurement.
{"formula": "Li3LuSb2", "space_group": "P-3m1", "property": "Bader charges", "method": {"name": "r²SCAN, with Bader's analysis of the density", "program": "our DFT code", "known_error": "In our tests on over 100 crystals, our DFT code's and VASP's mean charges of an element differed by 0.01 e in the median, and by about 0.3 e at most, in perchlorates, where our DFT code's match a calculation with all the electrons."}, "notes": ["A Bader charge is not an oxidation state: in a salt it's usually smaller, and in an alloy it also counts how the atoms share the space.", "Our own script averages the atoms' charges, and gives any maximum of the density on a bond between two like atoms of a non-metal or metalloid to those atoms.", "The values leave out spin–orbit coupling."], "caution": "The crystal's structure or ground state is in some doubt; see the notes after the results.", "structure": {"cell": {"a": 4.496, "c": 7.077}, "sites": [["Li", "1a", 0, 0, 0], ["Li", "2d", "1/3", "2/3", 0.1489], ["Lu", "1b", 0, 0, 0.5], ["Sb", "2d", "1/3", "2/3", 0.7437]], "relaxed_in": "r²SCAN", "starting_structure": "a calculated one, made by putting other elements into a structure from the Materials Project or the Crystallography Open Database and relaxing it with the learned potential PET-OMat"}, "values": {"mean_charges_e": {"Li": 0.86, "Lu": 1.71, "Sb": -2.14}, "mean_basin_volumes_Å3": {"Li": 3.8, "Lu": 16.9, "Sb": 47.9}}, "ground_state": {"method": "r²SCAN", "program": "our DFT code", "energy_above_hull_meV_per_atom": 0, "magnetic_order": "none"}, "notes_on_the_results": {"notes": ["The remaining notes are on the crystal's structure and ground state.", "In r²SCAN, a gap as narrow as this crystal's is often half the real one, or less."]}, "run_times": {"this_property": ["Our DFT code, r²SCAN single point with Bader charges (6 atoms, 847 k-points): 22 s on 4 vCPUs (Intel Xeon)."]}}